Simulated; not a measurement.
{"formula": "Np2O2Br5", "space_group": "C2/m", "property": "electric field gradients and quadrupole couplings", "method": {"name": "r²SCAN+U (U = 1 eV on Np)", "program": "dft", "known_error": "In our tests on 74 crystals, none a known magnet or with a U, 83 quadrupole couplings lay typically 10% from the measured ones, but small ones can be far off, and in four salts with nearly degenerate d orbitals Fe's Mössbauer splittings were mostly 1.6 to 3 times too large."}, "notes": ["The gradients are for atoms at rest. Vzz is the tensor's principal value of largest size. A coupling is the size of eQVzz/h, for the isotope's tabulated quadrupole moment Q (Stone, IAEA, INDC(NDS)-0833, 2021). A site's number counts its element's sites in the structure's order.", "Spin–orbit coupling is left out, which can move the gradients at and beside Np. In our tests it moved some heavy elements' by next to nothing, and Bi's in Bi₂Se₃ by over half.", "The gradients are those of the magnetic state, whose order, uneven filling of the orbitals or slight distortion can give a site a gradient or an asymmetry that the structure's symmetry forbids. Where it makes a site's atoms differ, the largest is given. An NQR line leaves out the hyperfine field of that order, which would split it.", "The remaining notes are on the crystal's structure and ground state.", "The ground state's moments on neptunium are the spins alone, without the orbital moments that spin–orbit coupling brings. The real moments on neptunium, and their order, may be quite different, or they may vanish.", "r²SCAN+U can choose the wrong magnetic order, or give one to a crystal that really has none."], "caution": "Some of these results are doubtful; see the notes after them.", "values": {"sites": {"Np": {"Vzz_1e21_V_per_m2": null}, "O": {"Vzz_1e21_V_per_m2": 2.33, "asymmetry": 0.48, "isotope": "17O", "quadrupole_coupling_size_MHz": 1.44, "highest_NQR_line_MHz": 0.416}, "Br1": {"Vzz_1e21_V_per_m2": 21.0, "asymmetry": 0.0, "Vzz_axis": "along a (towards a neighbouring Np)", "isotope": "79Br", "quadrupole_coupling_size_MHz": 156, "highest_NQR_line_MHz": 78.2}, "Br2": {"Vzz_1e21_V_per_m2": 14.4, "asymmetry": 0.91, "Vzz_axis": "at 39° to its shortest bond (to Np)", "isotope": "79Br", "quadrupole_coupling_size_MHz": 107, "highest_NQR_line_MHz": 60.5}}}, "structure": {"cell": {"a": 14.712, "b": 8.935, "c": 4.094, "beta": 92.78}, "sites": [["Np", "4i", 0.1988, 0, 0.9887], ["O", "4i", 0.1992, 0, 0.4906], ["Br", "2a", 0, 0, 0], ["Br", "8j", 0.1397, 0.3117, 0.9702]], "relaxed_in": "r²SCAN+U (U = 1 eV on Np)", "starting_structure": "a calculated one, made by putting other elements into a structure from the Materials Project or the Crystallography Open Database and relaxing it with the learned potential PET-OMat"}, "ground_state": {"method": "r²SCAN+U", "program": "dft", "energy_above_hull_meV_per_atom": 60, "magnetic_order": "ferromagnetic", "kind_of_order_is_decided_in_this_method": false}, "notes_on_the_results": {"notes": ["In 10²¹ V/m², Vzz comes out as −50.2 (asymmetry 0.35) at Np. That isn't given as a value, since the f shell may be partly filled, and this calculation can't be relied on for which of its orbitals are filled.", "By Löwdin's projections, Br1's p orbital along the axis of Vzz holds 1.64 electrons, and the two across it 1.84 each on average; Br2's p orbital along the axis of Vzz holds 1.65 electrons, and the two across it 1.81 each on average. These counts move charge from anions to cations, so they compare only between sites with like neighbours, and to about 0.03 electron. In our tests an imbalance of under 0.2 electron followed the gradient poorly.", "At O, a coarser mesh of k-points may change the gradient by up to a quarter, or by 0.04 × 10²¹ V/m² where it is small.", "Where the asymmetry is near 1, Vzz's sign and axis say little.", "The remaining notes are on the crystal's structure and ground state.", "The crystal's relaxation began in space group Cmmm with 9 atoms in the primitive cell, and didn't keep that symmetry.", "The magnetic order is undecided, since the lowest states are too close to rank with confidence.", "The electrons with a U may settle in several states, and this is the lowest that a search found in this cell. An order of f orbitals can distort a crystal far more here than it really does.", "The crystal comes out as a metal with its U, which suits insulators: a U favours moments, and an order of charges or orbitals that would open a gap can be missed."]}, "run_times": {"this_property": ["r²SCAN+U single point with electric field gradients, 2 runs (9 atoms, spin-polarised): 2.1 min (720 k-points) and 4.0 min (1,584 k-points) on 16 vCPUs (Intel Xeon).", "r²SCAN+U single point (9 atoms, 336 k-points, spin-polarised): 93 s on 16 vCPUs (Intel Xeon).", "Together these used 2.0 vCPU-hours."]}}